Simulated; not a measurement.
{"formula": "Lu2O2(CO3)", "space_group": "Fmm2", "property": "effective masses", "method": {"name": "r²SCAN without spin–orbit coupling or phonons, as the bare bands' conductivity masses, averaged over each edge's carriers at 300 K", "program": "The DFT code and BoltzTraP2 26.3.1", "known_error": "In our tests against HSE06 with spin–orbit coupling, r²SCAN's mean masses were 8% off for the electrons of 12 semiconductors and 13% off for the holes of nine, which were mostly too light."}, "notes": ["A carrier's mass is the harmonic mean over directions.", "The distance to the next band is the least at one k-point, among the states within 0.1 eV of the edge.", "r²SCAN puts lutetium's filled 4f level too high, so it may form the valence top here or mix into it, where a real crystal's doesn't.", "Values are capped at 50 mₑ. A heavier mass is only rough, and the interpolation's noise can make it far too light.", "Coordinates of k are in the reciprocal axes of the conventional cell.", "The remaining notes are on the crystal's structure and ground state.", "The gap in r²SCAN is typically 20 to 30% too narrow, by our tests."], "structure": {"cell": {"a": 5.411, "b": 13.231, "c": 5.166}, "sites": [["Lu", "8c", 0, 0.1674, 0], ["C", "4a", 0, 0, 0.4377], ["O", "4a", 0, 0, 0.1826], ["O", "8b", 0.25, 0.25, 0.2511], ["O", "8c", 0, 0.0846, 0.5561]], "relaxed_in": "r²SCAN", "starting_structure": "a calculated one, made by putting other elements into a structure from the Materials Project or the Crystallography Open Database and relaxing it with the learned potential PET-OMat"}, "values": {"electron_mass_mₑ": 1.2, "electron_masses_by_direction_mₑ": {"along c": 1.0, "along b": 1.1, "along a": 1.6}, "electron_density_of_states_mass_mₑ": 1.9, "effective_density_of_conduction_states_at_300_K_per_cm3": 6.3e+19, "conduction_bottom_at": "near k = (0.4, 0, 0)", "distance_to_the_next_conduction_band_eV": 0.79, "hole_mass_mₑ": 1.7, "hole_masses_by_direction_mₑ": {"along c": 0.64, "along a": 5.5, "along b": "over 50"}, "hole_density_of_states_mass_mₑ": 7.2, "effective_density_of_valence_states_at_300_K_per_cm3": 4.9e+20, "valence_top_at": "near k = (0.47, 1, 0)", "distance_to_the_next_valence_band_eV": 0.5}, "ground_state": {"method": "r²SCAN", "program": "dft", "energy_above_hull_meV_per_atom": 30, "magnetic_order": "none"}, "notes_on_the_results": {"notes": ["Holes, whose edge lies at a point near k = (0.47, 1, 0): 0.64 mₑ along c, 5.46 along a and 260 along b, with a harmonic mean of 1.70. Their density-of-states mass, with all bands and valleys, is 7.22 mₑ. At the edge's own wavevector, the next band lies 1.08 eV lower. Among the states within 0.1 eV of the edge, that vertical distance falls to about 0.50 eV.", "The remaining notes are on the crystal's structure and ground state.", "The crystal lies 30 meV per atom above another structure of this formula, one built by analogy with a form of Dy₂CO₅, in space group Cmcm."]}, "run_times": {"this_property": ["r²SCAN single point with band energies, 4 runs (8 atoms, 100 k-points): from 9 s (bands at 1 k-point) to 52 s (bands at 275 k-points) on 4 vCPUs (Intel Xeon), summing to 1.9 min.", "r²SCAN single point with band energies, 2 runs (8 atoms, 100 k-points, bands at 320 k-points): 5 to 12 s each on 16 vCPUs.", "BoltzTraP2, band interpolation and Boltzmann transport (8 atoms, 3 bands, 600 irreducible k-points): 11 s on 4 vCPUs (AMD EPYC).", "Together these used 13 vCPU-minutes."]}}